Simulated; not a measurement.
{"formula": "LiCa2NSe", "space_group": "P4/mmm", "property": "band gap", "method": {"name": "HSE06, without phonons or spin–orbit coupling, but for the values that name the coupling", "program": "dft", "known_error": "In our tests on 150 semiconductors to which it gave 1 to 4 eV, HSE06 missed the measured gap by 0.3 eV on average, and was up to about 1 eV too narrow in ionic ones."}, "values": {"band_gap_eV": 1.85, "gap_type": "direct", "valence_top_at": "Γ", "conduction_bottom_at": "Γ", "least_direct_gap_eV": 1.85, "band_gap_with_spin_orbit_eV": 1.83}, "structure": {"cell": {"a": 4.795, "c": 4.01}, "sites": [["Li", "1a", 0, 0, 0], ["Ca", "2e", 0, 0.5, 0.5], ["N", "1b", 0, 0, 0.5], ["Se", "1c", 0.5, 0.5, 0]], "relaxed_in": "r²SCAN", "starting_structure": "a calculated one from the Alexandria database"}, "ground_state": {"method": "r²SCAN", "program": "dft", "energy_above_hull_meV_per_atom": 0, "band_gap_eV": 1.2, "magnetic_order": "none"}, "notes_on_the_results": {"notes": ["The gap with spin–orbit coupling is HSE06's, less the 0.02 eV that the coupling takes from the gap in r²SCAN on this structure."]}, "run_times": {"this_property": ["HSE06 single point with band energies (5 atoms, 224 k-points, bands at 2 k-points): 12 s on 16 vCPUs (Intel Xeon).", "r²SCAN+SOC single point with band energies (5 atoms, 96 k-points, with a search for the band edges over many further k-points): 6 s on 16 vCPUs (Intel Xeon).", "Together these used 4.8 vCPU-minutes.", "Of these, the runs added for a study of the band edges with spin–orbit coupling (methods run: r²SCAN+SOC) used 96 vCPU-seconds.", "A calculation may also rest on runs that weren't added for it."]}}